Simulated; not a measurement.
{"formula": "SrPtZn", "space_group": "Pnma", "property": "surface energy and work function", "of": {"face": "(1 0 0)", "termination": "Sr, with Zn at 1.17 Å beneath it as cut"}, "method": {"name": "r²SCAN on a slab", "program": "dft", "known_error": "In our r²SCAN tests, work functions were 0.2 eV too low on average and up to 0.7 (37 faces of 16 crystals), and five elements' mean surface energies within 21% of measurement; compounds' are untested."}, "notes": ["The surface stress is rough: in our test on one face of a metal, it went from 0.8 to 1.9 N/m with the mesh and the thickness.", "The cut parts a slightly buckled plane of atoms, and a face that ends in the whole plane can have very different values.", "The cut breaks 17.1 Sr–Pt (3.29 to 3.51 Å), 17.1 Sr–Zn (3.14 to 3.32 Å), 5.7 Pt–Zn (2.74 Å) and 5.7 Sr–Sr (3.76 Å) bonds per nm², for the two new faces together.", "The slab is bare and stoichiometric. A learned potential (PET-OMat) chose its cut and starting positions, from which r²SCAN relaxed it. A reconstruction may have been missed, and no other thickness was tried.", "The values leave out spin–orbit coupling."], "structure": {"cell": {"a": 7.448, "b": 4.502, "c": 7.785}, "sites": [["Sr", "4c", 0.0085, 0.25, 0.1935], ["Pt", "4c", 0.2978, 0.25, 0.903], ["Zn", "4c", 0.1652, 0.25, 0.5794]], "relaxed_in": "r²SCAN", "starting_structure": "a calculated one from the Materials Cloud three-dimensional crystals database, as copied in the data set Massive Atomic Diversity", "slab": {"atoms": 24, "thickness_A": 14.9, "surface_cell": {"a": 4.5, "b": 7.79, "gamma": 90.0}}}, "values": {"surface_energy_J_per_m2": 0.87, "work_function_eV": 2.27, "tensile_surface_stress_averaged_over_directions_N_per_m": 1.4, "outer_atoms_move_out_from_slab_middle_A": {"Sr": -0.13}}, "ground_state": {"method": "r²SCAN", "program": "dft", "energy_above_hull_meV_per_atom": 6, "magnetic_order": "none"}, "notes_on_the_results": {"notes": ["The remaining notes are on the crystal's structure and ground state.", "The crystal lies 6 meV per atom above another structure of this formula, one from Alexandria in space group P6_3/mmc."]}, "run_times": {"this_property": ["The learned potential PET-OMat, first guess at the structure, which DFT may not use (12 atoms): 10 s on 4 vCPUs (AMD EPYC).", "The learned potential PET-OMat, screening and relaxations of candidate slabs, 3 runs (at most 112 atoms): from 38 s (1 face) to 3.4 min (14 faces) on 16 vCPUs, summing to 4.8 min.", "r²SCAN relaxation in a fixed cell, 4 runs (24 atoms, cell with vacuum): from 26 s (32 k-points, 4 steps) to 1.7 min (40 k-points, 7 steps) on 16 vCPUs (AMD EPYC), summing to 3.3 min.", "r²SCAN single point, 7 runs: from 19 s (12 atoms, 756 k-points) to 1.9 min (24 atoms, 96 k-points, cell with vacuum) on 16 vCPUs (AMD EPYC), summing to 5.3 min.", "Together these used 3.6 vCPU-hours.", "These runs were for 4 cuts of its faces together."]}}